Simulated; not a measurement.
{"formula": "SrPd2SiAs", "space_group": "I4mm", "property": "electric field gradients and quadrupole couplings", "method": {"name": "r²SCAN", "program": "dft", "known_error": "In our tests on 74 crystals, 83 quadrupole couplings of various elements lay typically 10% from the measured ones, and within 25% four times in five, though small ones can be far off."}, "notes": ["The gradients are for atoms at rest. Vzz is the tensor's principal value of largest size. A coupling is the size of eQVzz/h, for the isotope's tabulated quadrupole moment Q (Stone, IAEA, INDC(NDS)-0833, 2021)."], "caution": "Some of these results are doubtful; see the notes after them.", "values": {"sites": {"Sr": {"Vzz_1e21_V_per_m2": -0.59, "asymmetry": 0.0, "isotope": "87Sr", "quadrupole_coupling_size_MHz": 4.36, "highest_NQR_line_MHz": 0.726}, "Pd": {"Vzz_1e21_V_per_m2": null}, "Si": {"Vzz_1e21_V_per_m2": 2.39, "asymmetry": 0.0}, "As": {"Vzz_1e21_V_per_m2": 12.1, "asymmetry": 0.0, "Vzz_axis": "along c (towards a neighbouring Si)", "isotope": "75As", "quadrupole_coupling_size_MHz": 91.0, "highest_NQR_line_MHz": 45.5}}}, "structure": {"cell": {"a": 4.317, "c": 10.198}, "sites": [["Sr", "2a", 0, 0, 0], ["Pd", "4b", 0, 0.5, 0.2457], ["Si", "2a", 0, 0, 0.6326], ["As", "2a", 0, 0, 0.3912]], "relaxed_in": "r²SCAN", "starting_structure": "a calculated one from the Open Quantum Materials Database"}, "ground_state": {"method": "r²SCAN", "program": "dft", "energy_above_hull_meV_per_atom": 87, "magnetic_order": "none"}, "notes_on_the_results": {"notes": ["In 10²¹ V/m², Vzz comes out as −3.44 (asymmetry 0.37) at Pd. That isn't given as a value, since it's what is left of large parts that cancel, on which our codes have disagreed.", "By Löwdin's projections, As's p orbital along the axis of Vzz holds 1.08 electrons, and the two across it 1.31 each on average. These counts move charge from anions to cations, so they compare only between sites with like neighbours, and to about 0.03 electron. In our tests such counts followed large changes of a gradient, but not always those of about 10%.", "At Sr and Si, a coarser mesh of k-points may change the gradient by up to a quarter, or by 0.04 × 10²¹ V/m² where it is small."]}, "run_times": {"this_property": ["r²SCAN single point with electric field gradients, 2 runs (5 atoms): 58 s (2,025 k-points) and 75 s (4,096 k-points) on 4 vCPUs (Intel Xeon).", "r²SCAN single point (5 atoms, 972 k-points): 30 s on 4 vCPUs (Intel Xeon).", "Together these used 11 vCPU-minutes."]}}